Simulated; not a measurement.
{"formula": "Sr2LaF7", "space_group": "P3m1", "property": "band gap under pressure", "method": {"name": "r²SCAN, from cells of slightly less and more volume with the shape and atoms relaxed, at 0 K", "program": "dft", "known_error": "In our tests of r²SCAN on nine mostly stiff crystals without moments, the gap's dE/d ln V was on average 1.0 eV from the measured one and its dE/dP 7 meV per GPa, though a soft crystal's error per GPa can be many times that."}, "notes": ["The remaining notes are on the crystal's structure and ground state.", "The gap of a halide in r²SCAN is typically 25 to 35% too narrow, by our tests."], "values": {"gap_slope_with_pressure_meV_per_GPa": 44.6, "gap_slope_with_log_volume_eV": -3.9, "least_direct_gap_slope_with_log_volume_eV": -4.19, "hydrostatic_bulk_modulus_GPa": 87.3}, "structure": {"cell": {"a": 4.104, "c": 10.17}, "sites": [["Sr", "1a", 0, 0, 0], ["Sr", "1b", "1/3", "2/3", 0.3318], ["La", "1c", "2/3", "1/3", 0.6493], ["F", "1a", 0, 0, 0.2393], ["F", "1a", 0, 0, 0.5213], ["F", "1a", 0, 0, 0.7627], ["F", "1b", "1/3", "2/3", 0.0791], ["F", "1b", "1/3", "2/3", 0.6272], ["F", "1c", "2/3", "1/3", 0.4062], ["F", "1c", "2/3", "1/3", 0.901]], "relaxed_in": "r²SCAN", "starting_structure": "a calculated one from the Alexandria database"}, "ground_state": {"method": "r²SCAN", "program": "dft", "energy_above_hull_meV_per_atom": 46, "band_gap_eV": 6.42, "magnetic_order": "none"}, "notes_on_the_results": {"notes": ["With 2% less and more volume (steps of 0.02 in ln V), and the shape and atoms relaxed, the pressure changes by +1.83 and −1.66 GPa, which is a bulk modulus of 87.3 GPa. Each 1% of volume changes a by 0.27% and c by 0.46%.", "The r²SCAN gap changes by +75 meV when squeezed and by −81 meV when stretched, so dE/d ln V is −3.90 eV and dE/dP is 44.6 meV per GPa.", "The least direct gap changes by +82 meV when squeezed and by −85 meV when stretched, so its dE/d ln V is −4.19 eV and its dE/dP is 48.0 meV per GPa."]}, "run_times": {"this_property": ["r²SCAN relaxation in a fixed cell, 5 runs (10 atoms, 243 k-points): from 6 s (1 step) to 12 s (5 steps) on 16 vCPUs (AMD EPYC), summing to 50 s.", "r²SCAN single point with band energies, 3 runs (10 atoms, 72 k-points): from 9 s (bands at 35 k-points) to 15 s (bands at 36 k-points) on 4 vCPUs (AMD EPYC), summing to 39 s.", "Together these used 16 vCPU-minutes."]}}